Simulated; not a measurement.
{"formula": "BaZrGe2O7", "space_group": "C2", "property": "lattice thermal conductivity", "of": {"temperature_K": 300}, "method": {"name": "the phonons' Boltzmann equation with three-phonon, four-phonon and isotope scattering, and wave-like tunnelling between branches, on forces from r²SCAN", "program": "The DFT code, phono3py 4.13 and FourPhonon 1.3, with our own scripts for the force constants", "known_error": "In our test of r²SCAN near 300 K on 44 crystals that are bonded in three dimensions, it lay typically 13% above single crystals' measured values and 50% above polycrystals', and one in ten was off by a factor of 2."}, "notes": ["The crystal is taken as perfectly ordered, and any mixing of its elements on one kind of site, as in a solid solution, would usually lower the conductivity, and greatly if their masses differ widely.", "The conductivity is a mean over directions, for the perfect lattice as it is at 0 K, whether or not that survives to this temperature.", "The force constants were fitted to the forces in 142 randomly displaced supercells, with Born charges found by perturbation theory with r²SCAN.", "The strongest bonds set the cubic forces' share, which says little of a loosely held atom.", "The carriers' medians are weighted by the heat that each mode carries, and that of the free path needn't be the product of the other two. These medians follow whichever modes still carry the heat, so more scattering can raise them.", "Branches are counted from the lowest at each wavevector.", "The phonons' mesh has 770 wavevectors, and a listed mode's share of the heat is that of all its equivalent wavevectors together. The modes nearest Γ also stand for the longer waves that the mesh misses, so their shares, and those of the lowest frequencies, depend on the mesh.", "Tunnelling between branches is in the conductivity, and is left out of the shares of the heat and of the medians.", "An element's sites are numbered in the order in which the structure lists them.", "Wavevectors q are in the reciprocal axes of the conventional cell.", "The remaining notes are on the crystal's structure and ground state.", "The gap in r²SCAN is typically 20 to 30% too narrow, by our tests."], "values": {"conductivity_W_per_m_K": 3.9, "conductivity_by_axis_W_per_m_K": {"a": 4.1, "b": 2.7, "c": 4.6}, "principal_conductivities_W_per_m_K": [2.7, 3.6, 5.3], "isotopically_pure_conductivity_W_per_m_K": 3.9, "conductivity_in_100_nm_grains_W_per_m_K": 2.9, "conductivity_by_axis_within_one_100_nm_grain_W_per_m_K": {"a": 3.1, "b": 2.1, "c": 3.4}, "frequency_below_which_heat_is_carried_in_100_nm_grains_cm-1": {"50%": 81, "90%": 270}, "percent_of_heat_by_the_lowest_three_branches_in_100_nm_grains": 58, "lattice_thermal_diffusivity_mm2_per_s": 1.8, "isochoric_heat_capacity_MJ_per_m3_K": 2.16, "heat_carriers": {"median_free_path_nm": 16, "median_speed_km_per_s": 2.7, "median_lifetime_ps": 4.9, "percent_of_heat_capacity_that_carries_half_the_heat": 1.3}, "frequency_below_which_heat_is_carried_cm-1": {"50%": 64, "90%": 228}, "percent_of_heat_by_frequency_cm-1": {"0 to 50": 40, "50 to 100": 34, "100 to 150": 10, "150 to 200": 5, "200 to 250": 3, "250 to 300": 3, "300 to 350": 2, "over 350": 4}, "percent_of_heat_by_branch": {"1": 22, "2": 29, "3": 16, "4": 11, "5": 3, "6": 2, "7 to 33": 17}, "modes_that_carry_the_most_heat": [{"branch": 2, "at": "q = (1/7, 0, −1/11)", "equivalent_wavevectors": 2, "frequency_cm-1": 26, "speed_km_per_s": 3.2, "lifetime_ps": 81, "percent_of_heat": 2.6}, {"branch": 3, "at": "q = (0, 0, 1/11)", "equivalent_wavevectors": 2, "frequency_cm-1": 36, "speed_km_per_s": 5.6, "lifetime_ps": 26, "percent_of_heat": 2.5}, {"branch": 1, "at": "q = (0, 0, 1/11)", "equivalent_wavevectors": 2, "frequency_cm-1": 22, "speed_km_per_s": 3.9, "lifetime_ps": 53, "percent_of_heat": 2.5}, {"branch": 2, "at": "q = (0, 0, 1/11)", "equivalent_wavevectors": 2, "frequency_cm-1": 24, "speed_km_per_s": 3.8, "lifetime_ps": 49, "percent_of_heat": 2.2}, {"branch": 1, "at": "q = (1/7, 0, 0)", "equivalent_wavevectors": 2, "frequency_cm-1": 20, "speed_km_per_s": 3.5, "lifetime_ps": 56, "percent_of_heat": 2.2}, {"branch": 2, "at": "q = (1/7, 0, 0)", "equivalent_wavevectors": 2, "frequency_cm-1": 25, "speed_km_per_s": 3.6, "lifetime_ps": 44, "percent_of_heat": 1.9}, {"branch": 1, "at": "q = (1/7, 1/5, 0)", "equivalent_wavevectors": 4, "frequency_cm-1": 27, "speed_km_per_s": 3.4, "lifetime_ps": 24, "percent_of_heat": 1.7}, {"branch": 3, "at": "q = (1/7, 0, 0)", "equivalent_wavevectors": 2, "frequency_cm-1": 44, "speed_km_per_s": 6.3, "lifetime_ps": 12, "percent_of_heat": 1.6}], "heat_capacity_weighted_anharmonic_linewidth_percent_of_frequency": 2.0, "cubic_forces_at_classical_thermal_displacements_percent_of_harmonic": 15, "four_phonon_percent_of_heat_carrying_phonons_scattering": 7, "tunnelling_percent_of_conductivity": 7}, "structure": {"cell": {"a": 7.39, "b": 8.972, "c": 4.878, "beta": 98.95}, "sites": [["Ba", "2a", 0, 0, 0], ["Zr", "2a", 0, 0.587, 0], ["Ge", "4c", 0.2139, 0.2656, 0.433], ["O", "2b", 0, 0.1872, 0.5], ["O", "4c", 0.1349, 0.7664, 0.2594], ["O", "4c", 0.1669, 0.4296, 0.2391], ["O", "4c", 0.2057, 0.628, 0.7733]], "relaxed_in": "r²SCAN", "starting_structure": "a calculated one from the Alexandria database"}, "ground_state": {"method": "r²SCAN", "program": "dft", "energy_above_hull_meV_per_atom": 49, "magnetic_order": "none"}, "notes_on_the_results": {"notes": ["The direction of the lowest principal value lies along b.", "The conductivity would be 7% higher without four-phonon scattering, and 1% lower in the relaxation-time approximation.", "Our own correction for the longest sound waves, which phono3py's mesh samples poorly, gives 12% of the conductivity.", "The grains' walls are taken to scatter every phonon. The conductivity in grains includes 0.29 W/(m K) of tunnelling, which was calculated again with the walls' scattering added to the modes' widths. The values by axis within one grain include tunnelling.", "Tunnelling isn't calculated again for the mean values without four-phonon scattering and with one isotope of each element, but is held at 0.29 W/(m K).", "By the fitted force constants, the lowest optical mode at Γ is 45 cm⁻¹, moving the atoms mostly along c, with 53% of its kinetic energy on Ba, 27% on O (14% on O2) and 13% on Zr; and the lowest mode of the waves that double the cell, at q = (1/2, 1/2, 0), is 48 cm⁻¹, with 30% of its kinetic energy on Ba, 24% on O (10% on O4), 23% on Ge and 23% on Zr. A mode can be low because its atoms are heavy, so these shares needn't show which atom is held most loosely.", "A separate calculation of its harmonic spectrum, by frozen waves, found no imaginary mode at its own wavevectors."]}, "run_times": {"this_property": ["Drawing of randomly displaced supercells: 2 s on 4 vCPUs (Intel Xeon).", "r²SCAN single point, 118 runs: from 12 s (33 atoms, 6 k-points) to 47 s (55 atoms, 6 k-points) on 4 vCPUs (Intel Xeon), summing to 46 min.", "r²SCAN single point, 28 runs: from 10 s to 23 s (both of those: 55 atoms, 9 k-points) on 16 vCPUs (Intel Xeon), summing to 6.7 min.", "r²SCAN DFPT permittivity and Born charges with their ground state (11 atoms, 64 k-points, further k-points of its own for the field's response): 19 s on 16 vCPUs (Intel Xeon).", "phono3py and FourPhonon, phonon Boltzmann transport with three-phonon scattering and randomly sampled four-phonon processes, after a fit of force constants to given forces (11 atoms, 770 three-phonon q-points): 7.7 min on 16 vCPUs (AMD EPYC).", "Together these used 7.0 vCPU-hours."]}}